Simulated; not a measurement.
{"formula": "AlSiS3", "space_group": "P-31m", "property": "relaxed structure and formation energy", "method": {"name": "r²SCAN+rVV10", "program": "dft", "known_error": "On layered crystals in our tests, it missed measured formation enthalpies by 0.08 eV per atom and volumes by 1.9% on average. Its competing phases and elements may have used one too. Put on one zero, their energies agreed within 0.13 meV per atom in nine of ten, but about one magnetic run in fifty ended in another state."}, "notes": ["The hull is built from a list of measured and predicted phases of these elements, in the same method. Most of those were relaxed by a learned potential and then loosely by DFT, which in a few left the potential's cell as it was.", "The formation energy is relative to fcc Al, diamond Si and orthorhombic S₈.", "The gap in r²SCAN+rVV10 is typically 20 to 30% too narrow, by our tests."], "structure": {"cell": {"a": 5.94, "c": 6.411}, "sites": [["Al", "2c", "1/3", "2/3", 0], ["Si", "2e", 0, 0, 0.1718], ["S", "6k", 0.3525, 0, 0.2398]], "relaxed_in": "r²SCAN+rVV10", "before_relaxation": {"source": "a calculated one from the Alexandria database", "space_group": "P-31m", "cell": {"a": 5.972, "c": 7.328}, "sites": [["Al", "2c", "1/3", "2/3", 0], ["Si", "2e", 0, 0, 0.1511], ["S", "6k", 0.3528, 0, 0.2119]]}}, "values": {"formation_energy_eV_per_atom": -0.922, "energy_above_hull_meV_per_atom": 47, "cohesive_energy_eV_per_atom": 4.48, "band_gap_eV": 2.55, "gap_is_direct": false, "least_direct_gap_eV": 2.65, "density_g_per_cm3": 2.56, "volume_Å3_per_atom": 19.59, "magnetic_order": "none", "dimensions_of_bonding": 2, "is_polar": false, "nearest_neighbours_Å": {"Si–S": 2.14, "Al–S": 2.46}, "neighbours": {"Al": "6 S at 2.46 Å [AlS₆ octahedron, angles 85 to 98°]", "Si": "3 S at 2.14 Å and 1 Si at 2.20 Å [SiS₃, with angles of 116°]", "S": "1 Si at 2.14 Å and 2 Al at 2.46 Å"}, "shortest_distances_of_other_pairs_Å": {"Al–Al": 3.43, "Al–Si": 3.6}, "lowest_mixture_of_other_formulas": [{"formula": "Al2S3", "space_group": "I4_1/amd", "share_of_atoms": 0.5, "formation_energy_eV_per_atom": -1.26, "structure_is_from": "the Materials Project"}, {"formula": "SiS2", "space_group": "P2_1/c", "share_of_atoms": 0.45, "formation_energy_eV_per_atom": -0.753, "structure_is_from": "the Materials Project"}, {"formula": "Si", "share_of_atoms": 0.05}], "energy_above_that_mixture_meV_per_atom": 47}, "notes_on_the_results": {"notes": ["DFT reaches this structure both by itself and after a learned potential has taken the relaxation's first steps. No distortion of lower symmetry was looked for, except any that an order of spins or orbitals brings, so the crystal may be unstable against one.", "Through its 6 S, Al shares edges with 3 Al, and corners with 6 Si. Through its 3 S, Si shares corners with 6 Al.", "The strongest bonds, judged by their lengths, form layers, and the shortest contact between those is S–S at 3.77 Å.", "The SiS₂ in the mixture lies 7 meV per atom below a measured form, which is in space group Ibam (COD 1010272).", "An estimate puts this formula's other structure higher. It rests on a stored DFT result in the DFT code's r²SCAN, shifted by a fit to the scale of the DFT code's r²SCAN+rVV10. Only the shift depends on a structure that a learned potential relaxed.", "The relaxed crystal is itself among the listed phases, one built by analogy with a form of AlSiTe₃.", "No moments survive from a start with parallel spins.", "The band gap is indirect, from a point near k = (0.26, 0.23, 0.17) to a point near k = (0.33, 0.33, 0.29). At their nearest, the two edges' k-points lie 0.21 Å⁻¹ apart. The least direct gap lies at a point near k = (0.33, 0.33, 0.25). Here k is in the reciprocal axes of the conventional cell."]}, "run_times": {"relaxation_and_ground_state": ["The learned potential PET-MAD, first guess at the structure, which DFT may not use (10 atoms): 15 s on 4 vCPUs (AMD EPYC).", "r²SCAN+rVV10 single point, 2 runs (10 atoms, 4×4×4 k-mesh, spin-polarised): 7 to 8 s each on 4 vCPUs (AMD EPYC).", "r²SCAN+rVV10 relaxation, 3 runs (10 atoms): from 8 s (48 k-points, 5 steps) to 11 s (4×4×4 k-mesh, 7 steps) on 4 vCPUs (AMD EPYC), summing to 29 s.", "r²SCAN+rVV10 relaxation (10 atoms, 294 k-points, 2 steps): 7 s on 16 vCPUs (AMD EPYC).", "r²SCAN+rVV10 single point with band energies, 3 runs (10 atoms, 4×4×4 k-mesh): from 7 s (bands at 45 k-points) to 9 s (bands at 44 k-points) on 4 vCPUs (AMD EPYC), summing to 25 s.", "Together these used 7.5 vCPU-minutes."]}}